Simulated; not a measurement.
{"fragment": "Si3H8", "formula": "Si3H8", "covered_by": "Si*, 25 in the cell, or 15.8 a nm²", "face": "PtSi(011)", "about": "Part of a network of reactions for the thermal atomic layer deposition of PtSi on itself. The slab was cut from the crystal at rev-vdW-DF2's lattice (a = 5.657, b = 3.626, c = 5.967 Å), and is 8.2 Å thick, with its lowest 50% of atoms held and Si outermost. In rev-vdW-DF2 it had the lowest surface energy of 37 endings of 9 low-index faces that aren't polar, each in its smallest cell, at chemical potentials midway between those of the film's equilibria with its two neighbouring solids. In rev-vdW-DF2's tests of this slab with Cl, CO and an adatom, a finer k-mesh than the energies' moved an energy of adsorption by up to 0.02 eV (1.4%), and more held layers by 0.11 eV (9.7%), where the percentages are of those energies' mean size.", "method": "Plane-wave PAW DFT in our DFT code. rev-vdW-DF2 made the structures and vibrations, from starts that learned potentials proposed, and r²SCAN+rVV10, optB88-vdW and RPBE are single points on those structures. optB88-vdW is close kin to rev-vdW-DF2, so their agreement shows little. RPBE has no dispersion, so it binds large fragments too weakly, to the slab and to each other. A star marks what is adsorbed. Energies are electronic, with no zero-point energy unless they say so. PET-MAD ran with D3 dispersion. The slab is Pt48Si48, with its lowest 48 atoms held, in a cell of 1.58 nm² by 27.5 Å, with a dipole correction. Its k-mesh is 2×2 shifted for structures and 2×2 shifted for energies, which are extrapolated from a Gaussian smearing of 0.2 eV. Each energy had a search for lower electronic states. rev-vdW-DF2's also tested for a magnet, and the other methods have spin only where it found one. In a bond or a structure the slab's atoms are marked (s) and the layer's (l), and z is from the slab's highest atom under the layer alone. Atoms count as bonded within 1.22 times the sum of their covalent radii plus 0.1 Å, and hollows of different stacking aren't told apart. Wavenumbers are with the slab held still, so by the reduced mass the stretch of a bond to one of its atoms is too low, by up to about half where that atom is much the lighter. The layer is held still too, so the stretch of a heavy atom's bond to one of its light atoms can be several times too low. The layer serves as the surface. Its atoms stay near their places in the lowest arrangement found in which all touch the slab, and none of the slab's moves by over about 1.8 Å. Each energy is taken against that layer alone. Whatever the equation names is added to the whole layer. Whether such a layer would form, or last at a process's temperature, isn't tested here.", "the_layer_alone_in_rev-vdW-DF2": {"copies_by_their_bonds": {"Si to 1 Pt and 1 Si": 13, "Si to 1 Si": 7, "Si to 1 Pt and 2 Si": 2, "Si to 2 Pt and 1 Si": 2, "no bond to the slab": 1}, "contacts_of_bonding_length_between_copies": {"Si–Si": 39}, "it_rebuilds_the_face": "It moves atoms of the slab by up to about 0.8 Å."}, "known_errors": ["Against 9 binding energies of H, O and small molecules on Ru, Rh and Ir, derived from measurements, the mean absolute error was 0.33 eV (29% of the mean size) in rev-vdW-DF2, 0.49 (43%) in r²SCAN+rVV10, 0.33 (29%) in optB88-vdW and 0.29 (25%) in RPBE. In rev-vdW-DF2, all of them were too strong. RPBE's error is mostly that of NH₃ and two alkanes, which it binds too weakly or not at all. In rev-vdW-DF2, 7 differences between them of over 0.2 eV (0.61 on average) were 25% off, and 100% had the right sign. So rev-vdW-DF2 missed our pass mark (0.2 eV and 25%, with differences under 50% off and 85% right in sign). Trends between faces are barely tested. No measured case had a halogen, a precursor or a large ligand, or was on Mo or a compound.", "That check is of clean faces. Among spectators only two values were checked, water's binding among O on Ru and CO's barrier to burning among O on Rh (with 0.44 of a layer, against the measured 0.5), and the mean absolute error was 0.18 eV (20% of the mean size) in rev-vdW-DF2, 0.33 (37%) in r²SCAN+rVV10, 0.18 (21%) in optB88-vdW and 0.27 (30%) in RPBE. These are too few for a pass.", "A lower arrangement may exist. A fragment that is no step's reactant has seldom had such a start.", "Of 161 random states and tops on covered faces, a search twice as long from another seed found one lower by over 0.1 eV for 29 (18%), by 1.12 eV at most, and only a higher one for 25. It found one for 1 of the 2 that had none.", "In 14 random cases with no spin in the narrower cells, VASP's r²SCAN+rVV10 gave the saddles' heights over their two ends within 0.008 eV of this program's on average (1.0% of their mean size), and 0.04 eV at worst."], "search": "The learned potential PET-MAD relaxed 112 starts, and then 64 changes to the lowest. The starts brought the free molecule down onto the layer, so a lower form may lie behind a barrier. Another learned potential relaxed the lowest again, with more starts. DFT relaxed 5 of the proposed structures.", "reaction": "Si3H8(g) → Si3H8*", "its_energy_eV": {"covered": {"rev-vdW-DF2": -0.56, "r²SCAN+rVV10": -0.54, "optB88-vdW": -0.66, "RPBE": 0.32, "range": "0.98 eV, 188% of their mean size (0.12 eV without RPBE)", "signs": "differ, but only by RPBE's"}, "clean": {"rev-vdW-DF2": -0.48, "r²SCAN+rVV10": -0.51, "optB88-vdW": -0.59, "RPBE": 0.3}}, "rise_from_the_clean_face_eV": {"rev-vdW-DF2": -0.08, "r²SCAN+rVV10": -0.02, "optB88-vdW": -0.07, "RPBE": 0.02, "range": "0.10 eV, of values near zero (0.06 eV without RPBE)", "signs": "too near zero to tell"}, "in_rev-vdW-DF2": {"bonded": "no bond to the slab", "bonded_on_the_clean_face": "no bond to the slab", "bonds_to_the_slab_Å": "none, and the nearest contact is 2.96 Å", "own_bonds_Å": {"Si1–H2": 1.49, "Si1–H3": 1.5, "Si1–H4": 1.5, "Si1–Si5": 2.35, "Si5–H6": 1.5, "Si5–H7": 1.5, "Si5–Si8": 2.35, "Si8–H9": 1.5, "Si8–H10": 1.5, "Si8–H11": 1.5}, "bader_charge_e": -0.05, "bader_charges_e": {"Si1": 1.93, "Si5": 1.28, "Si8": 1.92}, "work_function_eV": {"the_layer_alone": 4.58, "with_it": 4.52}, "wavenumbers_cm-1": "33 36 49 56 73 82 105 129 156 300 374 400 412 449 537 560 667 671 831 842 884 896 904 908 913 2105 2110 2122 2126 2138 2143 2148 2151", "structure_Å": "Si1 0.00 0.00 5.77; H2 0.09 -1.49 5.81; H3 0.41 0.55 7.10; H4 0.96 0.51 4.74; Si5 -2.18 0.74 5.30; H6 -2.66 0.19 3.99; H7 -3.10 0.24 6.37; Si8 -2.23 3.09 5.28; H9 -1.58 3.61 6.51; H10 -1.47 3.61 4.10; H11 -3.63 3.62 5.21"}, "run_times": ["a search for a fragment's layers with the learned potential PET-MAD (124 atoms): 2,722 s on 16 vCPUs (AMD EPYC).", "anneals by molecular dynamics, and relaxations with a learned potential, and not DFT (121 atoms): 119 s on one shared H100.", "relaxations with a learned potential, and not DFT, 2 runs (121 to 132 atoms): 1 to 16 s each on one shared H100.", "rev-vdW-DF2 relaxation of a slab in our DFT code, 9 runs (121 to 132 atoms): 138 to 899 s each on 16 vCPUs (AMD EPYC, Intel Xeon).", "rev-vdW-DF2 single point on a slab in our DFT code, with a search for lower electronic states, 4 runs (121 to 132 atoms): 43 to 455 s each on 16 vCPUs (AMD EPYC, Intel Xeon).", "a search for a fragment's poses with the learned potential PET-MAD (132 atoms): 710 s on 16 vCPUs (AMD EPYC).", "r²SCAN+rVV10 single point on a slab in our DFT code, with a search for lower electronic states, 2 runs (121 to 132 atoms): 398 to 423 s each on 16 vCPUs (Intel Xeon).", "optB88-vdW single point on a slab in our DFT code, with a search for lower electronic states, 2 runs (121 to 132 atoms): 41 to 112 s each on 16 vCPUs (AMD EPYC, Intel Xeon).", "RPBE single point on a slab in our DFT code, with a search for lower electronic states, 2 runs (121 to 132 atoms): 43 to 62 s each on 16 vCPUs (AMD EPYC, Intel Xeon).", "rev-vdW-DF2 force constants of an adsorbate by finite differences in our DFT code, 2 runs (132 atoms): 615 to 1,077 s each on 16 vCPUs (AMD EPYC, Intel Xeon)."]}